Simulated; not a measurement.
{"formula": "SnNbMoO6", "space_group": "P4_2nm", "property": "dielectric response", "method": {"name": "r²SCAN+U (U = 2.7 eV on Mo) finite displacements for the vibrations and the Born charges, by forces and Berry phases, and HSE06 perturbation theory for the electronic permittivity, at 0 K, in its magnetic order", "program": "dft", "known_error": "In our tests of this method on magnetic insulators in which HSE06 gave a value, most of them with a U, the electronic permittivity was typically 5% from the measured one (12 crystals, whose mean errors reached 10%), and the static one typically 7% (15, many measured at room temperature, whose mean errors reached 21%), but no tested crystal had a moment on a 4d or 5d metal."}, "notes": ["Perturbation theory here doesn't take r²SCAN with spin, so the electronic permittivity is HSE06's, on the same structure.", "The indices and the reflectance, at normal incidence, hold well below the gap and above the vibrations, and the polarisability is by Clausius and Mossotti's relation. A single permittivity is a mean over directions, and the single index and the reflectance follow from the mean electronic permittivity. The principal indices are listed lowest first, and the birefringence is their spread.", "Tensors have x along a and y in the plane of a and b, and a Born tensor is that of the atom at its site's listed position, with a row for each direction of the field. An element's sites are numbered in the structure's order.", "The listed frequencies are harmonic, at Γ and transverse, with each degenerate set given once. Stability away from Γ wasn't calculated.", "The static permittivity is for a cell that keeps its shape, so it leaves out any part from a piezoelectric strain.", "The values leave out spin–orbit coupling.", "The remaining notes are on the crystal's structure and ground state.", "The gap in r²SCAN+U may be too narrow, but a U on Mo or W can also open a gap in a crystal that is really a metal.", "r²SCAN+U can choose the wrong magnetic order, or give one to a crystal that really has none."], "structure": {"cell": {"a": 4.781, "c": 9.5}, "sites": [["Sn", "2a", 0, 0, 0], ["Nb", "2a", 0, 0, 0.3359], ["Mo", "2a", 0, 0, 0.6672], ["O", "4c", 0.1876, 0.1876, 0.1716], ["O", "4c", 0.196, 0.196, 0.4889], ["O", "4c", 0.202, 0.202, 0.8376]], "relaxed_in": "r²SCAN+U (U = 2.7 eV on Mo)", "starting_structure": "a calculated one from the Alexandria database"}, "values": {"static_permittivity": 19.3, "electronic_permittivity": 5.45, "ionic_permittivity": 13.9, "refractive_index": 2.34, "principal_refractive_indices": [2.28, 2.28, 2.442], "birefringence": 0.162, "reflectance_below_the_gap": 0.16, "electronic_polarisability_Å3_per_formula_unit": 15.5, "static_permittivity_tensor": [[19.3, 0, 0], [0, 19.3, 0], [0, 0, 19.4]], "electronic_permittivity_tensor": [[5.2, 0, 0], [0, 5.2, 0], [0, 0, 5.96]], "born_charges_e": [{"site": "Sn", "mean": 4.73, "tensor": [[4.57, -0.56, 0], [-0.56, 4.57, 0], [0, 0, 5.05]]}, {"site": "Nb", "mean": 7.32, "tensor": [[6.93, -0.71, 0], [-0.71, 6.93, 0], [0, 0, 8.08]]}, {"site": "Mo", "mean": 3.38, "tensor": [[3.21, -0.58, 0], [-0.58, 3.21, 0], [0, 0, 3.71]]}, {"site": "O1", "mean": -2.57, "tensor": [[-2.33, -1.1, 0.68], [-1.1, -2.33, 0.68], [0.35, 0.35, -3.06]]}, {"site": "O2", "mean": -2.59, "tensor": [[-2.25, -1.06, -0.44], [-1.06, -2.25, -0.44], [-0.37, -0.37, -3.28]]}, {"site": "O3", "mean": -2.55, "tensor": [[-2.78, -1.6, 0.02], [-1.6, -2.78, 0.02], [-0.19, -0.19, -2.08]]}], "infrared_active_frequencies_cm-1": [87, 140, 214, 234, 249, 275, 279, 291, 298, 299, 383, 422, 441, 474, 500, 500, 517, 544, 598, 618, 677, 767], "permittivity_that_each_adds": [0.05, 0.23, 0.92, 0.91, 1.65, 0.16, 1.96, 0.1, 0.88, 0.42, 3.84, 0.01, 0.41, 0.8, 0.04, 0.02, 1.0, 0.02, 0.0, 0.44, 0.02, 0.0], "other_optical_frequencies_cm-1": [128, 158, 219, 226, 252, 261, 301, 375, 385, 461, 544, 611, 645, 702, 786], "highest_polar_longitudinal_frequency_cm-1": 768}, "ground_state": {"method": "r²SCAN+U", "program": "dft", "energy_above_hull_meV_per_atom": 16, "magnetic_order": "antiferromagnetic"}, "notes_on_the_results": {"notes": ["Of the 13.9 that the ions add to the mean permittivity, 3.84 comes from the vibration at 383 cm⁻¹ (kinetic energy 76% O and 15% Mo), 1.96 from that at 279 cm⁻¹ (89% O) and 1.65 from that at 249 cm⁻¹ (65% O, 16% Nb and 10% Sn). The lowest vibration that adds 0.1 or more is at 140 cm⁻¹ (60% Mo, 17% Sn, 11% Nb and 11% O), and adds 0.23. The polar vibrations' mean frequency, weighted by what each adds and taken over inverse squares, is 298 cm⁻¹.", "The lowest optical vibration's kinetic energy is 49% Sn and 44% Nb, and the highest one's 98% O.", "For comparison, the crystal was relaxed again and calculated wholly in PBEsol, with a U of 4.38 eV on Mo. Its volume there is 0.4% smaller. Its gap on the k-mesh is then 1.38 eV. That gives a mean electronic permittivity of 5.91 and a static one of 19.7, with the lowest vibration at 84 cm⁻¹. That relaxation, and any run in PBEsol with phonons or Berry phases, count in this record's times, but not in its values."]}, "run_times": {"this_property": ["r²SCAN+U finite-difference Γ-point phonons with their ground state (18 atoms, 64 k-points, spin-polarised): 9.7 min on 16 vCPUs (Intel Xeon).", "r²SCAN+U single point with Berry-phase polarisation, 7 runs (18 atoms, 108 k-points, spin-polarised): 49 to 63 s each on 4 vCPUs (Intel Xeon), summing to 6.2 min.", "r²SCAN+U single point with Berry-phase polarisation, 15 runs (18 atoms, 108 k-points, spin-polarised): 8 to 46 s each on 16 vCPUs, summing to 5.3 min.", "HSE06 single point (18 atoms, 18 k-points, spin-polarised): 46 s on 16 vCPUs (Intel Xeon).", "HSE06 DFPT permittivity and Born charges with their ground state (18 atoms, 18 k-points, further k-points of its own for the field's response, spin-polarised): 13 min on 16 vCPUs (Intel Xeon).", "PBEsol+U single point, 2 runs (18 atoms, spin-polarised): 37 s (75 k-points) and 77 s (192 k-points) on 4 vCPUs (Intel Xeon).", "PBEsol+U relaxation (18 atoms, 75 k-points, spin-polarised, 5 steps): 19 s on 16 vCPUs (Intel Xeon).", "PBEsol+U single point with band energies, 2 runs (18 atoms, 192 k-points, spin-polarised): 22 s (bands at 58 k-points) and 50 s (bands at 68 k-points) on 16 vCPUs (Intel Xeon).", "PBEsol+U DFPT Γ-point phonons, permittivity and Born charges with their ground state (18 atoms, 100 k-points, further k-points of its own for the field's response, spin-polarised): 6.0 min on 16 vCPUs (Intel Xeon).", "Together these used 10 vCPU-hours."]}}